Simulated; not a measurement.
{"material": "amorphous Nb₂O₅", "defect": "Ge in place of Nb", "method": "These results are calculated by density functional theory, in the hybrid HSE06 unless a key names another functional. The film is modelled by 6 periodic cells, with no surface, which were chosen from 8 for a low energy and a wide gap. First the learned potential PET-MAD-S 1.6 quenched them from the melt at about 60 K/ps, with springs to keep hot anions from pairing. r²SCAN then aged each by keeping whichever of over 100 local disturbances lowered it, and r²SCAN+rVV10 relaxed it to zero stress. Plain r²SCAN then relaxed its atoms once more. Each site is a random Nb atom of a cell. The film only relaxes about the defect, and isn't melted or annealed with it, so an impurity that was there during growth may be bonded otherwise. Our plane-wave PAW DFT code relaxed each charge at fixed volume and spin, first in r²SCAN (500 eV) from distorted starts and from the neighbouring charges' structures, and then in HSE06 (450 eV) from the best of those, at Γ. Spin–orbit coupling and zero-point motion are left out. Charged cells have Kumagai and Oba's correction, and vertical levels that of Gake et al., both in our own code, with the film's dielectric constants from perturbation theory in r²SCAN, at Γ in one to three of its cells.", "known_error": "In our tests, mostly on vacancies, H and main-group guests in oxides and nitrides, a site's thermodynamic level in HSE06 moved by 0.05 eV in VASP at the same structures (root mean square), by 0.2 in a cell four times as large, and by 0.2 with 60% more starts, which moved a mean of six sites by 0.1. Most hardly moved, and a few by 1 eV or more. Those starts moved HSE06's vertical levels by 0.4 eV, and formation energies in both HSE06 and r²SCAN by 0.2, apart from two sites in Si₃N₄. Where we compared them, HSE06's gaps of such cells lay from about 1.5 eV under measured ones (SiO₂ and AlN) to about 1 over (Nb₂O₅), so whether a level near an edge is in a real film's gap isn't settled.", "check_against_measurements": "In HSE06, eleven vertical levels in amorphous oxides were 0.9 eV from measured absorption, photoemission and detrapping energies (root mean square), which misses our bar of 0.6, though an absorption also has the attraction that these leave out. The error in a change was 1.2 eV, against 2.1 for predicting none. HSE06's thermodynamic levels in two silicate glasses failed against redox potentials in melts: under 80% of pairs were in order, and changes were worse than predicting none. A melt compensates each charge and these cells don't, and the errors follow the defect's charge, by about 1 eV for each unit.", "warnings": ["Some of these results are doubtful; see the notes after them."], "definitions": "A level is the Fermi level at which two relaxed charges are equal in energy, whatever barrier lies between them. A vertical level keeps the atoms of its first charge, and has no attraction between electron and hole. Each method's edges are its own highest filled and lowest empty levels of the same cell with nothing added. They can be tail states, and they and the film's own traps can lie on the miscoordinated atoms that a fast quench leaves. U is the level at which a charge gains an electron less that at which it loses one. It is given only at sites where every carrier is on or beside the defect, and the spin on the Ge changes in both steps with no bond between anions made or broken, so its mean needn't be the difference of the mean levels. A carrier counts as spread if under about half of it lies in a sphere of 15 atoms' volume. So small a cell can't hold a shallow, hydrogen-like state. A state with no unpaired electron is spin-restricted. Each method has its own state of each charge, which is the lowest that it found, except that one with a spread carrier has to be 0.7 eV lower to count, and one with a carrier trapped elsewhere 0.5 eV. Charges that weren't tried can be lower, as the film itself can trap further carriers. A bond is any contact within 0.45 Å of the covalent radii's sum that no third atom bridges at over 80°. Formation energies have the Fermi level at the method's own valence edge, and exchange atoms with Ge and bcc Nb. They leave out what the glass itself gained, where undoing the defect shows a gain. If the Ge held all the change, its formal valence would be the charge plus 5. An atom's spin or share is that in its Voronoi cell.", "charges_tried": ["0", "−1", "−2", "−3"], "site": "4 of 6", "place_angstrom": [9.17, 11.28, 8.78], "bonds_of_the_Nb_that_was_there_in_r2scan": "O at 1.75, O at 1.88, O at 1.96, O at 2.01, O at 2.14, O at 2.57 Å", "the_host_cells_atoms_by_number_of_bonds_in_r2scan": {"Nb": {"5": 10, "6": 20}, "O": {"2": 56, "3": 18, "4": 1}}, "structure_before_relaxing_made_from_the_r2scan_host": {"lattice_angstrom": [[11.146, -0.055, -0.08], [-0.055, 11.798, -0.099], [-0.082, -0.099, 11.873]], "positions_angstrom": {"Nb1": [10.47, 2.58, 9.52], "Nb2": [3.68, 3.13, -0.03], "Nb3": [6.65, 0.6, 6.44], "Nb4": [0.26, 9.41, 7.47], "Nb5": [9.34, 5.57, 2.59], "Nb6": [10.39, 7.79, 9.98], "Nb7": [5.37, 7.51, 9.48], "Nb8": [9.34, 8.76, 0.7], "Nb9": [3.93, 10.33, 2.14], "Nb10": [6.55, 10.57, 11.23], "Nb11": [3.1, 10.38, 9.17], "Nb12": [10.72, 11.57, 2.55], "Nb13": [5.12, 1.11, 9.78], "Nb14": [1.64, 2.27, 4.47], "Nb15": [2.14, 8.48, 4.59], "Nb16": [8.11, 5.39, 8.42], "Nb17": [1.86, 1.75, 8.07], "Nb18": [5.87, 4.78, 1.79], "Nb19": [5.63, 8.73, 5.91], "Nb20": [1.47, 5.82, 3.43], "Nb21": [4.78, 4.15, 8.22], "Nb22": [3.64, 6.84, 0.79], "Nb23": [1.7, 0.52, 11.79], "Nb24": [6.46, 5.13, 5.18], "Nb25": [0.69, 5.01, 11.75], "Nb26": [6.64, 7.96, 3.22], "Nb27": [8.69, 2.43, 3.81], "Nb28": [9.97, 0.53, 5.99], "Nb29": [5.19, 1.92, 3.35], "O30": [2.79, 11.34, 1.15], "O31": [0.78, 3.27, 8.57], "O32": [10.88, 1.05, 7.68], "O33": [3.73, 1.15, 11.25], "O34": [7.71, 8.61, 1.93], "O35": [5.5, 10.5, 0.78], "O36": [5.22, 9.15, 3.36], "O37": [7.05, 2.05, 2.93], "O38": [9.3, 6.78, 8.54], "O39": [10.98, 8.51, 11.62], "O40": [3.54, 8.6, 1.35], "O41": [7.61, 10.67, 9.28], "O42": [3.34, 0.56, 8.66], "O43": [4.88, 2.85, 1.57], "O44": [8.71, 8.02, 10.79], "O45": [10.67, 11.26, 4.52], "O46": [3.74, 8.68, 8.97], "O47": [4.46, 7.05, 11.06], "O48": [5.46, 6.65, 2.04], "O49": [0.68, 8.82, 5.71], "O50": [0.25, 0.19, 0.81], "O51": [9.5, 3.63, 2.65], "O52": [5.95, 8.1, 7.56], "O53": [1.2, 4.05, 4.24], "O54": [2.27, 4.12, 11.06], "O55": [5.87, 1.33, 8.02], "O56": [7.53, 4.72, 1.22], "O57": [9.52, 0.96, 10.0], "O58": [4.6, 4.92, 0.31], "O59": [10.79, 3.33, 11.17], "O60": [5.64, 4.2, 3.63], "O61": [5.65, 6.83, 4.95], "O62": [2.4, 6.55, 4.9], "O63": [10.42, 2.09, 4.99], "O64": [6.57, 4.01, 8.55], "O65": [7.74, 6.12, 3.52], "O66": [3.76, 8.74, 5.72], "O67": [7.66, 5.62, 6.64], "O68": [9.22, 3.83, 8.86], "O69": [1.75, 1.43, 6.16], "O70": [8.4, 0.6, 7.42], "O71": [2.17, 2.29, 0.83], "O72": [9.35, 0.8, 2.59], "O73": [4.86, 10.95, 9.82], "O74": [3.19, 3.01, 7.8], "O75": [5.92, 10.69, 6.22], "O76": [4.64, 3.03, 10.05], "O77": [1.69, 10.52, 7.75], "O78": [6.51, 0.75, 10.94], "O79": [1.98, 6.66, 0.03], "O80": [2.07, 10.57, 10.63], "O81": [9.48, 6.91, 1.29], "O82": [2.92, 5.59, 2.27], "O83": [1.12, 1.07, 3.18], "O84": [2.67, 10.02, 3.59], "O85": [4.35, 5.82, 8.65], "O86": [4.84, 0.18, 3.02], "O87": [6.87, 6.36, 9.53], "O88": [1.31, 7.75, 3.05], "O89": [8.31, 10.37, 0.1], "O90": [0.3, 5.17, 1.65], "O91": [8.21, 0.77, 5.09], "O92": [1.15, 1.26, 10.05], "O93": [5.22, 4.37, 6.32], "O94": [7.29, 8.69, 4.86], "O95": [10.28, 9.82, 2.03], "O96": [6.2, 8.87, 10.42], "O97": [3.42, 2.43, 4.03], "O98": [10.58, 6.01, 3.82], "O99": [10.81, 5.98, 10.52], "O100": [10.35, 9.77, 9.21], "O101": [9.87, 10.46, 6.92], "O102": [5.71, 1.64, 5.25], "O103": [7.9, 3.68, 4.92], "O104": [0.57, 7.92, 8.5], "Ge105": [9.17, 11.28, 8.78]}}, "gap_in_hse06_ev": 4.3, "gap_in_r2scan_ev": 3.21, "levels": [{"charges": "0/−1", "above_valence_edge_in_hse06_ev": 1.18, "below_conduction_edge_in_hse06_ev": 3.12, "above_valence_edge_in_r2scan_ev": -0.02, "notes_on_hse06": ["Here a carrier lies mainly on the film's atoms beyond the defect's first neighbours at charge 0, in a trap that the film has anyway or that the defect made."]}, {"charges": "−1/−2", "above_valence_edge_in_hse06_ev": 4.11, "below_conduction_edge_in_hse06_ev": 0.19, "above_valence_edge_in_r2scan_ev": 3.22, "notes_on_hse06": ["Here a carrier lies mainly on the film's atoms beyond the defect's first neighbours at charge −2, in a trap that the film has anyway or that the defect made."]}, {"charges": "−2/−3", "above_valence_edge_in_hse06_ev": 3.17, "below_conduction_edge_in_hse06_ev": 1.13, "above_valence_edge_in_r2scan_ev": 2.38, "notes_on_hse06": ["Here a carrier lies mainly on the film's atoms beyond the defect's first neighbours at charge −2, in a trap that the film has anyway or that the defect made."]}, {"charges": "−1/−3", "above_valence_edge_in_hse06_ev": 3.64, "below_conduction_edge_in_hse06_ev": 0.66, "above_valence_edge_in_r2scan_ev": 2.8}], "vertical_levels": [{"from_charge": "−3", "to_charge": "−2", "above_valence_edge_in_hse06_ev": 1.34, "below_conduction_edge_in_hse06_ev": 2.96}], "states_in_hse06": [{"charge": "0", "unpaired_electrons": 1, "carriers": "some trapped elsewhere in the film", "lowest_of_the_charges_tried_at_fermi_levels": "below 1.18 eV", "formation_energy_in_r2scan_ev": 6.17, "bonds_of_the_added_Ge": "O at 1.72, O at 1.74, O at 1.76, O at 1.76 Å", "atoms_with_most_spin": [{"atom": "O78", "spin": 0.81, "from_the_added_atom_angstrom": 3.6, "bonds": "Nb at 2.06, Nb at 2.10 Å"}, {"atom": "O41", "spin": 0.18, "from_the_added_atom_angstrom": 1.8, "bonds": "Ge at 1.76, Nb at 2.18, Nb at 2.18 Å"}], "other_minima": [{"uncorrected_energy_over_this_in_hse06_ev": 0.16, "unpaired_electrons": 1}, {"uncorrected_energy_over_this_in_hse06_ev": 0.55, "unpaired_electrons": 1, "carriers": "on or beside the defect"}], "unpaired_electrons_tried_in_either_method": [1], "starts": {"HSE06": 4, "r²SCAN": 14}, "largest_force_ev_per_angstrom": 0.017, "relaxed_positions_of_atoms_that_moved_over_0.15_angstrom": {"Nb1": [10.49, 2.79, 9.48], "Nb4": [-0.04, 10.13, 7.59], "Nb9": [3.83, 10.33, 2.26], "Nb10": [6.42, 10.43, 11.36], "Nb12": [10.67, 11.74, 2.31], "Nb13": [5.24, 0.94, 9.74], "Nb15": [2.07, 8.57, 4.85], "Nb16": [8.14, 5.56, 8.37], "Nb17": [1.99, 1.52, 8.01], "Nb20": [1.4, 5.99, 3.56], "Nb21": [4.91, 4.03, 8.32], "Nb22": [3.71, 6.89, 0.92], "Nb25": [0.86, 5.06, 11.76], "Nb28": [9.75, 0.08, 5.73], "O31": [0.56, 2.85, 8.17], "O32": [10.96, 0.25, 7.21], "O35": [5.4, 10.23, 0.86], "O38": [9.43, 6.86, 8.47], "O40": [3.43, 8.58, 1.48], "O41": [7.06, 11.62, 9.65], "O42": [3.63, 0.46, 8.67], "O45": [10.62, 11.17, 4.19], "O47": [4.66, 7.18, 11.2], "O49": [0.91, 9.15, 6.11], "O50": [0.27, 0.38, 0.66], "O57": [9.42, 1.32, 9.79], "O59": [10.97, 3.42, 11.13], "O62": [2.23, 6.62, 5.1], "O63": [10.19, 1.9, 5.03], "O68": [9.33, 4.09, 8.89], "O69": [1.9, 1.53, 6.1], "O70": [8.31, 0.39, 7.37], "O71": [2.34, 2.26, 0.81], "O72": [9.29, 0.94, 2.49], "O73": [4.76, 10.87, 10.02], "O74": [3.21, 2.86, 8.05], "O76": [4.9, 2.9, 10.1], "O77": [1.76, 10.97, 7.89], "O78": [6.27, 0.72, 11.51], "O79": [2.17, 6.65, -0.04], "O82": [2.89, 5.87, 2.42], "O83": [0.99, 1.23, 3.15], "O84": [2.69, 10.05, 3.73], "O85": [4.46, 5.68, 8.83], "O88": [1.16, 7.88, 3.32], "O91": [7.98, 0.61, 5.03], "O95": [10.25, 9.98, 1.8], "O96": [6.32, 8.93, 10.2], "O97": [3.41, 2.48, 3.86], "O99": [11.02, 6.0, 10.43], "O100": [9.75, 10.4, 9.0], "O101": [9.67, 10.05, 6.33], "O102": [5.52, 1.58, 5.23], "O104": [0.43, 8.72, 8.81], "Ge105": [8.66, 11.73, 8.92]}}, {"charge": "−1", "unpaired_electrons": 0, "lowest_of_the_charges_tried_at_fermi_levels": "above 1.18 eV and below 3.64 eV", "formation_energy_in_r2scan_ev": 6.14, "correction_included_in_hse06_ev": 0.12, "bonds_of_the_added_Ge": "O at 1.72, O at 1.74, O at 1.75, O at 1.77 Å", "unpaired_electrons_tried_in_either_method": [0], "starts": {"HSE06": 2, "r²SCAN": 12}, "largest_force_ev_per_angstrom": 0.02, "relaxed_positions_of_atoms_that_moved_over_0.15_angstrom": {"Nb4": [-0.02, 10.11, 7.55], "Nb10": [6.43, 10.57, 11.38], "Nb12": [10.65, 11.72, 2.29], "Nb13": [5.31, 0.93, 9.82], "Nb15": [2.09, 8.56, 4.81], "Nb17": [2.01, 1.5, 8.0], "Nb20": [1.41, 5.97, 3.53], "Nb21": [4.91, 4.02, 8.36], "Nb28": [9.76, 0.08, 5.7], "O31": [0.54, 2.82, 8.15], "O32": [10.98, 0.24, 7.16], "O35": [5.43, 10.26, 0.9], "O38": [9.44, 6.83, 8.46], "O40": [3.44, 8.56, 1.46], "O41": [7.02, 11.35, 9.4], "O42": [3.64, 0.46, 8.65], "O45": [10.62, 11.15, 4.16], "O47": [4.63, 7.16, 11.16], "O49": [0.93, 9.13, 6.06], "O50": [0.25, 0.36, 0.65], "O57": [9.37, 1.25, 9.75], "O59": [10.94, 3.4, 11.09], "O62": [2.26, 6.6, 5.06], "O63": [10.21, 1.89, 4.99], "O68": [9.34, 4.04, 8.87], "O69": [1.91, 1.52, 6.08], "O70": [8.36, 0.39, 7.32], "O72": [9.27, 0.93, 2.47], "O73": [4.72, 10.88, 10.09], "O74": [3.2, 2.87, 8.05], "O76": [4.9, 2.9, 10.13], "O77": [1.77, 10.96, 7.86], "O78": [6.25, 0.72, 11.45], "O79": [2.13, 6.64, -0.04], "O82": [2.87, 5.82, 2.39], "O83": [0.99, 1.21, 3.13], "O85": [4.46, 5.66, 8.84], "O88": [1.17, 7.86, 3.28], "O91": [7.98, 0.64, 5.02], "O95": [10.23, 9.96, 1.77], "O96": [6.28, 8.95, 10.27], "O97": [3.39, 2.47, 3.87], "O99": [11.0, 6.01, 10.42], "O100": [9.79, 10.36, 8.95], "O101": [9.69, 10.04, 6.29], "O102": [5.54, 1.58, 5.25], "O104": [0.45, 8.68, 8.76], "Ge105": [8.62, 11.64, 8.88]}}, {"charge": "−2", "unpaired_electrons": 1, "carriers": "some trapped elsewhere in the film", "formation_energy_in_r2scan_ev": 9.36, "correction_included_in_hse06_ev": 0.28, "bonds_of_the_added_Ge": "O at 1.72, O at 1.73, O at 1.75, O at 1.77 Å", "atoms_with_most_spin": [{"atom": "Nb9", "spin": 0.43, "from_the_added_atom_angstrom": 7.2, "bonds": "O at 1.84, O at 1.97, O at 2.01, O at 2.02, O at 2.03, O at 2.17 Å"}, {"atom": "Nb22", "spin": 0.11, "from_the_added_atom_angstrom": 8.0, "bonds": "O at 1.80, O at 1.85, O at 1.92, O at 2.04, O at 2.17, O at 2.18 Å"}], "other_minima": [{"uncorrected_energy_over_this_in_hse06_ev": 0.55, "unpaired_electrons": 1, "carriers": "on or beside the defect"}, {"uncorrected_energy_over_this_in_hse06_ev": 0.8, "unpaired_electrons": 1, "carriers": "on or beside the defect"}], "unpaired_electrons_tried_in_either_method": [1], "starts": {"HSE06": 3, "r²SCAN": 21}, "largest_force_ev_per_angstrom": 0.028, "relaxed_positions_of_atoms_that_moved_over_0.15_angstrom": {"Nb4": [-0.01, 10.09, 7.53], "Nb12": [10.66, 11.72, 2.29], "Nb13": [5.31, 0.95, 9.83], "Nb15": [2.11, 8.61, 4.78], "Nb17": [2.0, 1.48, 8.02], "Nb20": [1.43, 5.96, 3.58], "Nb21": [4.89, 4.01, 8.35], "Nb28": [9.76, 0.08, 5.71], "O31": [0.53, 2.83, 8.14], "O32": [10.99, 0.23, 7.16], "O35": [5.45, 10.31, 0.87], "O38": [9.42, 6.82, 8.46], "O40": [3.45, 8.53, 1.47], "O41": [7.04, 11.32, 9.39], "O42": [3.63, 0.46, 8.64], "O45": [10.61, 11.14, 4.16], "O47": [4.59, 7.17, 11.15], "O49": [0.93, 9.16, 6.05], "O50": [0.23, 0.37, 0.63], "O55": [5.95, 1.47, 8.02], "O57": [9.38, 1.24, 9.76], "O59": [10.95, 3.4, 11.08], "O62": [2.3, 6.59, 5.06], "O63": [10.22, 1.88, 4.99], "O68": [9.32, 4.03, 8.88], "O69": [1.9, 1.51, 6.1], "O70": [8.38, 0.4, 7.33], "O72": [9.27, 0.91, 2.47], "O73": [4.73, 10.89, 10.08], "O74": [3.19, 2.87, 8.05], "O76": [4.88, 2.93, 10.12], "O77": [1.77, 10.96, 7.86], "O78": [6.28, 0.75, 11.41], "O82": [2.85, 5.79, 2.39], "O83": [0.98, 1.2, 3.13], "O84": [2.68, 10.03, 3.74], "O85": [4.45, 5.66, 8.81], "O88": [1.15, 7.84, 3.3], "O91": [7.98, 0.63, 5.02], "O95": [10.26, 9.95, 1.78], "O97": [3.37, 2.5, 3.9], "O99": [10.97, 6.01, 10.42], "O100": [9.81, 10.33, 8.95], "O101": [9.68, 10.04, 6.29], "O102": [5.54, 1.57, 5.27], "O104": [0.45, 8.66, 8.74], "Ge105": [8.65, 11.62, 8.88]}}, {"charge": "−3", "unpaired_electrons": 0, "carriers": "on or beside the defect", "lowest_of_the_charges_tried_at_fermi_levels": "above 3.64 eV", "formation_energy_in_r2scan_ev": 11.74, "correction_included_in_hse06_ev": 0.5, "bonds_of_the_added_Ge": "O at 1.91, O at 1.92, O at 1.95, Nb at 3.10 Å", "unpaired_electrons_tried_in_either_method": [0, 2], "starts": {"HSE06": 1, "r²SCAN": 33}, "largest_force_ev_per_angstrom": 0.023, "relaxed_positions_of_atoms_that_moved_over_0.15_angstrom": {"Nb3": [6.56, 0.54, 6.81], "Nb4": [0.12, 9.98, 7.53], "Nb6": [10.54, 7.95, 9.91], "Nb10": [6.4, 10.59, 11.31], "Nb12": [10.62, 11.66, 2.4], "Nb13": [5.11, 0.98, 9.61], "Nb15": [2.11, 8.47, 4.77], "Nb16": [8.29, 5.58, 8.38], "Nb18": [5.9, 4.64, 1.86], "Nb21": [5.05, 4.06, 8.45], "Nb22": [3.83, 6.86, 0.81], "Nb25": [0.83, 5.12, 11.71], "Nb27": [8.71, 2.39, 4.0], "Nb28": [9.77, 0.07, 5.9], "Nb29": [5.23, 1.83, 3.6], "O31": [0.39, 2.89, 8.11], "O32": [11.15, 0.13, 7.23], "O37": [7.01, 2.01, 3.09], "O38": [9.56, 6.9, 8.47], "O41": [5.97, 11.48, 8.28], "O44": [8.79, 8.14, 10.71], "O45": [10.51, 11.14, 4.23], "O46": [3.71, 8.59, 9.1], "O47": [4.8, 7.17, 11.18], "O49": [0.82, 8.92, 5.93], "O50": [0.26, 0.36, 0.71], "O51": [9.47, 3.63, 2.83], "O52": [5.87, 8.24, 7.5], "O55": [5.75, 1.98, 7.97], "O57": [9.49, 1.14, 9.78], "O59": [10.88, 3.49, 11.17], "O62": [2.27, 6.53, 5.0], "O63": [10.3, 1.86, 5.04], "O64": [6.8, 4.23, 8.78], "O68": [9.35, 4.05, 8.94], "O69": [1.94, 1.65, 6.13], "O70": [8.39, 0.24, 7.55], "O72": [9.26, 0.91, 2.52], "O73": [4.57, 10.9, 10.14], "O74": [3.12, 3.15, 8.12], "O75": [5.9, 10.7, 5.92], "O76": [4.83, 2.99, 10.15], "O77": [1.97, 10.53, 7.63], "O79": [2.22, 6.67, -0.04], "O80": [1.84, 10.67, 10.52], "O82": [2.92, 5.75, 2.33], "O85": [4.58, 5.77, 8.84], "O87": [7.05, 6.62, 9.36], "O89": [8.15, 10.32, 0.15], "O91": [8.04, 0.75, 5.26], "O92": [1.16, 1.46, 10.02], "O93": [5.31, 4.38, 6.49], "O95": [10.21, 9.93, 1.8], "O96": [6.3, 9.06, 10.19], "O97": [3.37, 2.48, 3.87], "O99": [11.06, 6.15, 10.44], "O100": [10.07, 10.09, 9.01], "O101": [9.72, 10.02, 6.35], "O102": [5.53, 1.51, 5.38], "O104": [0.69, 8.51, 8.7], "Ge105": [8.59, 11.28, 9.23]}}], "notes_on_the_results": {"warnings": ["A later check found that this learned potential's quench tends to leave Nb₂O₅ too open. We haven't tested how that affects the defects."]}}